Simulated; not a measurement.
{"formula": "YAuGa", "space_group": "P6_3/mmc", "property": "electric field gradients and quadrupole couplings", "method": {"name": "r²SCAN", "program": "dft", "known_error": "These runs use's own PAW data, which differ from the ground state's."}, "notes": ["The gradients are for atoms at rest. Vzz is the tensor's principal value of largest size. A coupling is the size of eQVzz/h, for the isotope's tabulated quadrupole moment Q (Stone, IAEA, INDC(NDS)-0833, 2021).", "Spin–orbit coupling is left out, which can move the gradients at and beside Au. In our tests it moved some heavy elements' by next to nothing, and Bi's in Bi₂Se₃ by over half."], "caution": "Some of these results are doubtful; see the notes after them.", "structure": {"cell": {"a": 4.486, "c": 7.164}, "sites": [["Y", "2a", 0, 0, 0], ["Au", "2c", "1/3", "2/3", 0.25], ["Ga", "2d", "1/3", "2/3", 0.75]], "relaxed_in": "r²SCAN", "starting_structure": "a calculated one from the Alexandria database"}, "values": {"sites": {"Y": {"Vzz_1e21_V_per_m2": -0.27, "asymmetry": 0.0}, "Au": {"Vzz_1e21_V_per_m2": 33.4, "asymmetry": 0.0, "Vzz_axis": "along c", "isotope": "197Au", "quadrupole_coupling_size_MHz": 441, "highest_NQR_line_MHz": 221}, "Ga": {"Vzz_1e21_V_per_m2": 12.5, "asymmetry": 0.0, "isotope": "69Ga", "quadrupole_coupling_size_MHz": 51.9, "highest_NQR_line_MHz": 25.9}}}, "ground_state": {"method": "r²SCAN", "program": "dft", "energy_above_hull_meV_per_atom": 36, "magnetic_order": "none"}, "notes_on_the_results": {"notes": ["By Löwdin's projections in the DFT code, Au's d orbitals hold 9.53 electrons, and dxy + dx²−y² − (dxz + dyz)/2 − dz² is −0.06, with z along the axis of Vzz. These counts move charge from anions to cations, so they compare only between sites with like neighbours, and to about 0.03 electron. A positive imbalance makes Vzz more positive, but uneven p orbitals, which aren't counted, often outweigh it.", "The gradient at Au is less sure than the known error says. Those of linear gold(I) were 11 to 38% too small, and those of square-planar gold(III) up to 1.9 mm/s off, most of all where the measured one is near zero.", "At Y and Ga, a coarser mesh of k-points may change the gradient by up to a quarter, or by 0.04 × 10²¹ V/m² where it is small.", "The remaining notes are on the crystal's structure and ground state.", "The crystal lies 36 meV per atom above another structure of this formula, one built by analogy with a form of CeAgGa, in space group Imm2."]}, "run_times": {"this_property": ["r²SCAN single point with electric field gradients (6 atoms, 3,888 k-points): 72 s on 4 vCPUs (Intel Xeon).", "r²SCAN single point with electric field gradients on a coarser k-mesh as a check (6 atoms, 1,764 k-points): 10 s on 4 vCPUs (Intel Xeon).", "r²SCAN single point (6 atoms, 847 k-points): 10 s on 4 vCPUs (AMD EPYC).", "Together these used 6.1 vCPU-minutes."]}}